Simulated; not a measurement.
{"series": "Loss of F from TeFZ as a radical, in the gas", "what_changes": "the ligand Z, which stays", "about": "These values are gathered from the members' own records, and the series may have further members that aren't given here. A pair of members is compared in the methods that have both. The methods disagree on it if two put it in opposite orders, each by more than any stated margin, and it's otherwise too close to tell if one is within that margin. Signs are counted likewise. A percentage is null where the mean size is within the margin. Agreement between methods doesn't show that they're right.", "quantities": [{"quantity": "the reaction's enthalpy at 298 K, in kJ/mol", "methods_and_checks": ["Single points, in Gaussian bases, on PBE0-D3(BJ) structures, with shared vibrational and spin–orbit terms. CCSD(T) is in a triple-zeta basis, with MP2's correction to quadruple zeta. A member may never have been made. The check that follows covers only the members that are marked as within it. On 36 measured main-group bond enthalpies (nearly all to H, halogens or alkyls, and none of them to Ga or In), ωB97M-V is off by a mean of 10 kJ/mol (3.1%), and passes the marks that were set beforehand."], "members": [{"member": "TeHF (Z = H)", "note": "It's within the check. TeH has a degenerate ground state, whose spin–orbit lowering (about 22 kJ/mol to first order) is treated only roughly, and may be missed in part or wholly. Every method shares that error.", "ωB97M-V": 331.1, "PBE0-D3(BJ)": 324.4, "r²SCAN-D4": 331.4, "ωB97M(2)": 332.1, "CCSD(T)": 325.9}, {"member": "TeMeF (Z = Me)", "note": "It's within the check. TeMe has a degenerate ground state, whose spin–orbit lowering (about 22 kJ/mol to first order) is treated only roughly, and may be missed in part or wholly. Every method shares that error.", "ωB97M-V": 346.6, "PBE0-D3(BJ)": 338.9, "r²SCAN-D4": 346.9, "ωB97M(2)": 347.8, "CCSD(T)": 341.1}, {"member": "TeF2 (Z = F)", "note": "It's within the check. TeF has a degenerate ground state, whose spin–orbit lowering (about 22 kJ/mol to first order) is treated only roughly, and may be missed in part or wholly. Every method shares that error.", "ωB97M-V": 356.1, "PBE0-D3(BJ)": 349.3, "r²SCAN-D4": 359.5, "ωB97M(2)": 358.3, "CCSD(T)": 352.2}, {"member": "TeFCl (Z = Cl)", "note": "It's within the check. TeCl has a degenerate ground state, whose spin–orbit lowering (about 22 kJ/mol to first order) is treated only roughly, and may be missed in part or wholly. Every method shares that error.", "ωB97M-V": 341.3, "PBE0-D3(BJ)": 334.3, "r²SCAN-D4": 344.1, "ωB97M(2)": 343.4, "CCSD(T)": 336.4}], "agreement": {"margin": 4.0, "all methods": {"on_each_member's_sign": {"agree": 4, "disagree": 0}, "on_each_pair's_order": {"agree": 5, "disagree": 0, "too_close_to_tell": 1}}, "PBE0-D3(BJ) against ωB97M-V": {"on_each_member's_sign": {"agree": 4, "disagree": 0}, "on_each_pair's_order": {"agree": 6, "disagree": 0}, "mean_difference": -7.05, "mean_absolute_difference_as_percent_of_the_mean_size": 2.1, "mean_absolute_difference_in_changes_between_members_as_percent_of_their_mean_size": 4.0}, "r²SCAN-D4 against ωB97M-V": {"on_each_member's_sign": {"agree": 4, "disagree": 0}, "on_each_pair's_order": {"agree": 5, "disagree": 0, "too_close_to_tell": 1}, "mean_difference": 1.7, "mean_absolute_difference_as_percent_of_the_mean_size": 0.5, "mean_absolute_difference_in_changes_between_members_as_percent_of_their_mean_size": 14.7}, "ωB97M(2) against ωB97M-V": {"on_each_member's_sign": {"agree": 4, "disagree": 0}, "on_each_pair's_order": {"agree": 6, "disagree": 0}, "mean_difference": 1.62, "mean_absolute_difference_as_percent_of_the_mean_size": 0.5, "mean_absolute_difference_in_changes_between_members_as_percent_of_their_mean_size": 5.6}, "CCSD(T) against ωB97M-V": {"on_each_member's_sign": {"agree": 4, "disagree": 0}, "on_each_pair's_order": {"agree": 6, "disagree": 0}, "mean_difference": -4.88, "mean_absolute_difference_as_percent_of_the_mean_size": 1.4, "mean_absolute_difference_in_changes_between_members_as_percent_of_their_mean_size": 6.4}}}, {"quantity": "the length of the bond that breaks, in Å", "methods_and_checks": ["Relaxed in PBE0-D3(BJ), in the DFT code. On 33 measured gas-phase bond lengths, PBE0-D3(BJ) is off by a mean of 0.009 Å (0.5%), and passes the marks that were set beforehand."], "members": [{"member": "TeHF (Z = H)", "PBE0-D3(BJ)": 1.909}, {"member": "TeMeF (Z = Me)", "PBE0-D3(BJ)": 1.916}, {"member": "TeF2 (Z = F)", "PBE0-D3(BJ)": 1.888}, {"member": "TeFCl (Z = Cl)", "PBE0-D3(BJ)": 1.899}]}]}